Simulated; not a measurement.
{"material": "amorphous SiO₂/largely crystalline HfO₂ with an oxide layer of La", "family": "dipole layers between amorphous silica and largely crystalline hafnia", "design": {"dopant": "La", "codopant": null, "share": 50}, "added_cations_1e14_per_cm2": {"La": 7.26}, "method": "Learned potentials made this structure. NEP89 quenched the two films, and PET-MAD relaxed them, and then, with every mass set to 25 u, melted the middle of the stack at 5000 K, held it at 3200 K for 4.5 ps, cooled it to 1400 K in 9 ps and then to 100 K, and relaxed it. r²SCAN at 500 eV (PAW, Γ point, dipole correction) then relaxed it for up to 12 steps, towards 0.12 eV/Å. Atoms tagged 0 stayed where the potentials put them, and those tagged 2 moved as one body. The undoped stacks' and crystalline oxides' values were calculated beforehand in the DFT code, with the same PAW files. A threshold shift is the vacuum step of a blank, which is the same stack with a layer of HfO₂, less this stack's.", "check_against_measurements": "This method missed its check: for six elements, differences between mean shifts were 0.32 V off, where 0.25 was allowed and predicting no change gives 0.44. That supports a large change's direction, and not its size. The other quantities are unchecked.", "limits": "There is no silicon channel, gate metal or fixed charge, and the layer was put at the interface by hand. The potentials have no explicit long-range electrostatics. PET-MAD's energies favour large dipoles more than r²SCAN's do, so it probably exaggerates differences between layers. The slab's free faces can set its gap. The melt's height is fixed by an assumed volume for each oxide, which the added thickness mostly repeats.", "note": "This is one small glass. Its step scatters from glass to glass by 0.6 to 1.2 V, depending on the layer, so only the mean of many is a prediction. A state's shares are as the DFT code divides it among the atoms, and another division would give other shares.", "zero_of_the_shifts": "The blank only adds HfO₂ to HfO₂, which should shift nothing, yet its vacuum step lies 0.26 ± 0.05 V from that of the stack with no layer, for an unknown cause. So the zero of these shifts is unsure by about that much, and those from the blank were mostly more negative than the measured ones.", "threshold_shift_of_all_cells_V": {"mean": -0.573, "standard_error": 0.06, "cells": 127, "mean_from_the_stack_with_no_layer": -0.309}, "r2SCAN": {"vacuum_step_hafnia_less_silica_eV": -0.341, "slab_gap_eV": 4.49, "highest_filled_state_shares": {"O": 0.92, "Si": 0.02, "Hf": 0.01, "La": 0.05}, "lowest_empty_state_shares": {"O": 0.4, "Si": 0.0, "Hf": 0.59, "La": 0.01}, "threshold_shift_V": -1.488, "largest_force_left_eV_per_angstrom": 0.113, "dopants": {"La": {"effective_coordination_number": 5.22, "oxygen_bond_angstrom": 2.416, "share_of_its_oxygens_on_Si": 0.43, "share_of_its_oxygens_on_Hf": 0.6}}, "Si_O_Si_bridges": 42, "oxygens_on_one_Si": 12, "O_O_bonds": 0}, "structure_from_the_learned_potentials": {"cell_angstrom": [10.5, 10.5, 29.0], "elements": "O O Si O O Si O O O O Si Si O Si O O Si Si Si O Si O O O Si Si O O O O Si Si O O O O Si O O O O O Si O Si Si O Si O O O O Si O O O O O O O O Si O Si Si Si O O Si O O O O O Hf O O O O O O Hf Hf Hf Hf O Hf Hf O O O O O O O Hf O Hf O O O O O O Hf O Hf Hf O O Hf O Hf O O O O O Hf Hf Hf O O Hf O O O Hf O O O Hf Hf O O Hf O O O O Hf Hf O O La O La La O La La O O O La O O O O O O La O La", "tags": "10011100110111100111001010010100011010000001010000110001011001111111010121122121211112211111222221211221122211222122111111112222111221221211222211111111111111111111", "positions_angstrom": [[1.428, 8.499, 12.652], [4.109, 6.675, 7.198], [1.584, 4.051, 7.722], [10.147, 10.344, 12.657], [7.514, 1.756, 10.7], [0.898, 5.942, 9.995], [2.352, 7.379, 5.445], [8.678, 5.124, 7.339], [5.414, 0.348, 10.022], [8.82, 3.579, 9.423], [1.629, 8.667, 6.166], [7.989, 3.269, 10.761], [0.679, 4.411, 16.171], [1.856, 8.642, 9.369], [8.152, 9.012, 9.695], [1.655, 8.47, 7.792], [7.398, 9.168, 8.255], [6.895, 9.505, 13.446], [1.174, 3.498, 14.914], [5.566, 1.57, 12.525], [3.836, 0.393, 6.023], [2.869, 3.189, 7.254], [1.059, 2.541, 11.499], [0.127, 3.354, 7.557], [2.675, 2.066, 11.669], [7.943, 5.652, 5.975], [7.91, 9.407, 5.155], [3.068, 1.51, 10.13], [6.96, 10.434, 7.334], [0.697, 9.386, 10.225], [5.672, 6.67, 7.618], [6.789, 10.482, 5.714], [5.194, 10.15, 5.473], [3.272, 9.436, 9.604], [7.108, 0.082, 14.66], [5.534, 3.272, 6.38], [0.194, 9.135, 11.807], [0.074, 8.82, 5.678], [6.182, 8.06, 8.314], [6.534, 6.389, 6.287], [7.602, 4.289, 5.102], [2.514, 9.981, 5.771], [3.943, 3.288, 6.024], [7.131, 10.025, 11.924], [9.007, 8.393, 5.88], [8.843, 7.59, 10.182], [3.984, 0.674, 7.629], [2.973, 6.073, 6.192], [8.116, 2.613, 7.005], [3.692, 1.853, 5.27], [1.527, 4.641, 9.254], [3.427, 3.434, 12.039], [9.042, 3.619, 7.853], [3.614, 4.779, 5.37], [7.008, 1.477, 5.069], [7.639, 6.53, 10.418], [8.846, 6.849, 5.328], [2.037, 7.141, 10.053], [9.076, 3.636, 11.928], [8.65, 8.45, 7.479], [5.913, 5.393, 8.586], [3.946, 0.438, 9.29], [0.387, 4.061, 13.614], [0.217, 3.784, 12.02], [6.341, 0.829, 11.341], [6.243, 5.665, 10.229], [9.519, 7.939, 11.628], [5.09, 6.273, 11.168], [7.038, 2.917, 5.839], [2.791, 0.916, 12.821], [1.665, 5.462, 6.944], [5.277, 9.279, 13.478], [0.384, 5.974, 23.924], [1.454, 4.941, 18.44], [2.733, 4.104, 19.819], [8.024, 7.716, 21.916], [5.304, 0.72, 22.111], [6.899, 5.106, 14.138], [8.069, 2.464, 23.87], [1.552, 9.588, 20.026], [0.379, 2.475, 23.93], [5.237, 9.118, 18.496], [2.59, 7.794, 19.765], [10.436, 6.181, 17.372], [2.808, 4.973, 16.665], [0.377, 9.477, 23.931], [6.776, 4.215, 23.497], [7.992, 7.765, 19.773], [1.576, 2.426, 19.782], [7.13, 9.825, 18.768], [6.151, 7.485, 19.269], [3.798, 6.896, 13.946], [8.024, 4.213, 21.912], [8.069, 9.461, 23.876], [5.304, 4.22, 22.107], [1.526, 7.726, 23.502], [0.054, 0.722, 22.114], [2.774, 0.718, 19.663], [2.774, 7.732, 21.915], [3.636, 3.696, 18.022], [9.107, 4.54, 18.016], [8.024, 0.712, 21.918], [5.304, 7.723, 22.109], [9.293, 2.528, 20.209], [5.312, 2.549, 18.33], [0.052, 7.725, 22.115], [4.188, 2.471, 22.396], [6.775, 7.716, 23.5], [1.576, 0.512, 17.984], [9.106, 6.377, 15.772], [1.524, 0.725, 23.505], [8.073, 5.96, 23.87], [9.44, 2.47, 22.399], [6.883, 2.157, 19.528], [5.628, 2.468, 23.924], [2.82, 9.477, 23.875], [3.494, 8.114, 17.992], [0.858, 7.523, 18.721], [8.04, 4.132, 19.726], [0.234, 9.526, 18.395], [3.756, 7.816, 15.855], [4.085, 2.506, 20.255], [10.414, 9.266, 16.385], [8.214, 0.723, 19.768], [2.775, 4.223, 21.911], [2.825, 5.975, 23.866], [2.822, 2.478, 23.873], [9.442, 5.969, 22.398], [4.446, 0.656, 18.309], [8.948, 7.631, 18.034], [5.839, 2.775, 16.432], [9.438, 9.472, 22.402], [6.773, 0.715, 23.502], [9.273, 9.414, 20.242], [5.631, 5.969, 23.921], [4.192, 5.972, 22.393], [8.826, 5.962, 20.289], [0.054, 4.22, 22.113], [3.502, 5.988, 20.239], [9.387, 0.625, 18.158], [1.529, 4.223, 23.5], [4.187, 9.472, 22.4], [5.626, 9.468, 23.928], [2.775, 0.729, 21.918], [8.773, 6.147, 13.546], [4.562, 5.829, 16.27], [1.044, 10.305, 14.524], [3.691, 8.252, 12.198], [2.788, 3.841, 14.928], [6.828, 5.03, 16.504], [8.091, 8.993, 16.227], [7.753, 8.208, 13.907], [10.059, 6.734, 9.43], [0.845, 2.007, 15.359], [4.708, 4.816, 13.239], [5.581, 8.64, 16.519], [3.163, 9.583, 15.142], [1.921, 6.741, 16.312], [0.516, 5.302, 11.448], [4.06, 9.394, 20.247], [6.359, 4.437, 18.702], [0.248, 2.541, 17.899], [6.672, 4.222, 10.898], [4.773, 0.866, 14.595]]}, "structure_after_r2SCAN": {"cell_angstrom": [10.5, 10.5, 29.0], "elements": "O O Si O O Si O O O O Si Si O Si O O Si Si Si O Si O O O Si Si O O O O Si Si O O O O Si O O O O O Si O Si Si O Si O O O O Si O O O O O O O O Si O Si Si Si O O Si O O O O O Hf O O O O O O Hf Hf Hf Hf O Hf Hf O O O O O O O Hf O Hf O O O O O O Hf O Hf Hf O O Hf O Hf O O O O O Hf Hf Hf O O Hf O O O Hf O O O Hf Hf O O Hf O O O O Hf Hf O O La O La La O La La O O O La O O O O O O La O La", "tags": "10011100110111100111001010010100011010000001010000110001011001111111010121122121211112211111222221211221122211222122111111112222111221221211222211111111111111111111", "positions_angstrom": [[1.455, 8.465, 12.532], [4.109, 6.675, 7.198], [1.584, 4.051, 7.722], [10.136, 10.281, 12.628], [7.476, 1.722, 10.565], [0.859, 5.922, 9.965], [2.352, 7.379, 5.445], [8.678, 5.124, 7.339], [5.404, 0.276, 10.003], [8.828, 3.592, 9.417], [1.629, 8.667, 6.166], [7.963, 3.219, 10.718], [0.702, 4.2, 16.027], [1.837, 8.627, 9.363], [8.15, 8.996, 9.687], [1.655, 8.47, 7.792], [7.398, 9.168, 8.255], [6.907, 9.428, 13.34], [1.165, 3.279, 14.773], [5.574, 1.586, 12.461], [3.836, 0.393, 6.023], [2.869, 3.189, 7.254], [0.99, 2.471, 11.313], [0.127, 3.354, 7.557], [2.61, 2.041, 11.575], [7.943, 5.652, 5.975], [7.91, 9.407, 5.155], [3.04, 1.458, 10.064], [6.96, 10.434, 7.334], [0.659, 9.39, 10.161], [5.672, 6.67, 7.618], [6.789, 10.482, 5.714], [5.194, 10.15, 5.473], [3.27, 9.39, 9.583], [7.088, -0.038, 14.592], [5.534, 3.272, 6.38], [0.19, 9.105, 11.746], [0.074, 8.82, 5.678], [6.182, 8.06, 8.314], [6.534, 6.389, 6.287], [7.602, 4.289, 5.102], [2.514, 9.981, 5.771], [3.943, 3.288, 6.024], [7.197, 10.048, 11.868], [9.007, 8.393, 5.88], [8.841, 7.564, 10.14], [3.984, 0.674, 7.629], [2.973, 6.073, 6.192], [8.116, 2.613, 7.005], [3.692, 1.853, 5.27], [1.538, 4.639, 9.243], [3.33, 3.444, 11.849], [9.042, 3.619, 7.853], [3.614, 4.779, 5.37], [7.008, 1.477, 5.069], [7.646, 6.498, 10.398], [8.846, 6.849, 5.328], [2.001, 7.12, 10.035], [9.032, 3.537, 11.906], [8.65, 8.45, 7.479], [5.913, 5.393, 8.586], [3.942, 0.39, 9.277], [0.417, 3.924, 13.497], [0.177, 3.691, 11.918], [6.341, 0.808, 11.297], [6.252, 5.633, 10.212], [9.548, 7.885, 11.568], [5.085, 6.229, 11.123], [7.038, 2.917, 5.839], [2.732, 0.948, 12.767], [1.665, 5.462, 6.944], [5.295, 9.217, 13.286], [0.384, 5.708, 23.7], [1.473, 4.726, 18.275], [2.749, 3.854, 19.605], [8.025, 7.449, 21.691], [5.304, 0.454, 21.886], [6.899, 4.942, 13.979], [8.069, 2.198, 23.646], [1.584, 9.338, 19.81], [0.379, 2.208, 23.705], [5.257, 8.843, 18.294], [2.601, 7.526, 19.556], [10.459, 5.97, 17.154], [2.821, 4.739, 16.49], [0.377, 9.211, 23.706], [6.777, 3.949, 23.273], [8.007, 7.501, 19.562], [1.608, 2.167, 19.567], [7.147, 9.553, 18.556], [6.163, 7.222, 19.08], [3.783, 6.733, 13.771], [8.025, 3.947, 21.688], [8.069, 9.194, 23.652], [5.304, 3.954, 21.883], [1.527, 7.459, 23.277], [0.054, 0.456, 21.889], [2.801, 0.46, 19.429], [2.775, 7.465, 21.69], [3.651, 3.454, 17.813], [9.096, 4.285, 17.803], [8.025, 0.446, 21.693], [5.304, 7.457, 21.885], [9.31, 2.26, 19.97], [5.32, 2.302, 18.119], [0.052, 7.459, 21.89], [4.189, 2.204, 22.172], [6.775, 7.449, 23.276], [1.603, 0.263, 17.751], [9.114, 6.122, 15.565], [1.525, 0.459, 23.28], [8.074, 5.693, 23.646], [9.44, 2.203, 22.174], [6.915, 1.884, 19.268], [5.628, 2.202, 23.7], [2.82, 9.21, 23.65], [3.512, 7.841, 17.797], [0.863, 7.284, 18.523], [8.044, 3.866, 19.504], [0.272, 9.286, 18.197], [3.772, 7.586, 15.676], [4.113, 2.242, 20.027], [10.456, 8.945, 16.204], [8.236, 0.458, 19.544], [2.776, 3.957, 21.687], [2.825, 5.709, 23.641], [2.822, 2.212, 23.649], [9.442, 5.703, 22.174], [4.475, 0.392, 18.072], [8.933, 7.345, 17.82], [5.795, 2.51, 16.204], [9.438, 9.206, 22.178], [6.774, 0.449, 23.277], [9.299, 9.158, 20.021], [5.632, 5.702, 23.697], [4.192, 5.706, 22.168], [8.839, 5.695, 20.068], [0.054, 3.954, 21.889], [3.533, 5.73, 20.028], [9.386, 0.344, 17.91], [1.53, 3.956, 23.275], [4.188, 9.206, 22.176], [5.627, 9.202, 23.704], [2.775, 0.463, 21.694], [8.753, 6.023, 13.367], [4.568, 5.566, 16.02], [1.093, 10.136, 14.459], [3.732, 8.134, 12.07], [2.79, 3.558, 14.787], [6.872, 4.831, 16.314], [8.095, 8.849, 16.105], [7.739, 8.106, 13.765], [10.042, 6.712, 9.359], [0.751, 1.816, 15.226], [4.693, 4.649, 13.15], [5.625, 8.344, 16.334], [3.224, 9.387, 15.012], [1.938, 6.508, 16.115], [0.408, 5.24, 11.38], [4.077, 9.131, 20.027], [6.358, 4.172, 18.494], [0.232, 2.32, 17.732], [6.663, 4.185, 10.862], [4.779, 0.774, 14.541]]}, "run_times": ["melt and quench of 2 cells with the learned potential PET-MAD, 64 runs (164 atoms): 2,375 to 5,383 s each on 4 vCPUs (AMD EPYC, Intel Xeon).", "r²SCAN relaxation, 128 runs (164 atoms): 133 to 978 s each on 16 vCPUs (AMD EPYC, Intel Xeon).", "HSE06 single point, 4 runs (164 atoms): 462 to 799 s each on 16 vCPUs (AMD EPYC, Intel Xeon)."]}